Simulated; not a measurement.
{"formula": "Mg3CuAg2", "space_group": "P4/mmm", "property": "relaxed structure and formation energy", "method": {"name": "r²SCAN", "program": "dft", "known_error": "On alloys and other crystals with few anions or none in our tests, it missed measured formation enthalpies by 0.05 eV per atom and volumes by 1.5% on average. Its competing phases and elements may have used any of our builds. Put on one zero, their energies agreed within 0.13 meV per atom in nine of ten, but about one magnetic run in fifty ended in another state."}, "notes": ["A learned potential took the relaxation's first steps, and DFT finished it. No distortion of lower symmetry was looked for, except any that an order of spins or orbitals brings, so the crystal may be unstable against one.", "The hull is built from a list of measured and predicted phases of these elements, in the same method. Most of those were relaxed by a learned potential and then loosely by DFT, which in a few left the potential's cell as it was.", "In our tests the cohesive energies of 22 transition metals missed by 0.4 eV per atom on average, and a compound carries its elements' errors in proportion.", "The states at the Fermi level are averaged over about 0.1 eV.", "A label such as Mg1 counts that element's sites, in the structure's order.", "The formation energy is relative to hcp Mg, fcc Cu and fcc Ag.", "Our list of phases has no other structure of this formula, so none was compared."], "values": {"formation_energy_eV_per_atom": -0.156, "energy_above_hull_meV_per_atom": 21, "cohesive_energy_eV_per_atom": 2.62, "band_gap_eV": 0.0, "states_at_fermi_level_per_eV_per_atom": 0.26, "unenhanced_sommerfeld_coefficient_mJ_per_K2_per_mol_of_atoms": 0.62, "density_g_per_cm3": 5.7, "volume_Å3_per_atom": 17.09, "magnetic_order": "none", "dimensions_of_bonding": 3, "is_polar": false, "nearest_neighbours_Å": {"Mg–Cu": 2.73, "Mg–Ag": 2.85}, "neighbours": {"Mg1": "8 Ag at 2.85 Å and 4 Mg at 3.22 Å", "Mg2": "4 Cu at 2.73 Å, 4 Ag at 2.85 Å and 5 Mg (1 at 3.02 and 4 at 3.22 Å)", "Cu": "8 Mg at 2.73 Å, 2 Ag at 3.21 Å and 4 Cu at 3.22 Å", "Ag": "8 Mg at 2.85 Å, 1 Cu at 3.21 Å and 4 Ag at 3.22 Å"}, "lowest_mixture_of_other_formulas": [{"formula": "MgAg", "space_group": "Pm-3m", "share_of_atoms": 0.667, "formation_energy_eV_per_atom": -0.211, "structure_is_from": "the Materials Project"}, {"formula": "MgCu2", "space_group": "Fd-3m", "share_of_atoms": 0.167, "formation_energy_eV_per_atom": -0.126, "structure_is_from": "the Materials Project"}, {"formula": "Mg2Cu", "space_group": "Fddd", "share_of_atoms": 0.167, "formation_energy_eV_per_atom": -0.095, "structure_is_from": "the Materials Project"}], "energy_above_that_mixture_meV_per_atom": 21}, "structure": {"cell": {"a": 3.225, "c": 9.858}, "sites": [["Mg", "1a", 0, 0, 0], ["Mg", "2g", 0, 0, 0.347], ["Cu", "1d", 0.5, 0.5, 0.5], ["Ag", "2h", 0.5, 0.5, 0.1743]], "relaxed_in": "r²SCAN", "before_relaxation": {"source": "a calculated one from the Alexandria database", "space_group": "P4/mmm", "cell": {"a": 3.289, "c": 9.782}, "sites": [["Mg", "1a", 0, 0, 0], ["Mg", "2g", 0, 0, 0.3466], ["Cu", "1d", 0.5, 0.5, 0.5], ["Ag", "2h", 0.5, 0.5, 0.1743]]}}, "notes_on_the_results": {"notes": ["The relaxed crystal is itself among the listed phases, one from Alexandria.", "No lower state came from starting with parallel spins."]}, "run_times": {"relaxation_and_ground_state": ["The learned potential PET-MAD, first guess at the structure, which DFT may not use (6 atoms): 13 s on 4 vCPUs (AMD EPYC).", "r²SCAN single point, 5 runs (6 atoms): from 6 s (324 k-points, light settings) to 12 s (864 k-points) on 4 vCPUs, summing to 43 s.", "r²SCAN relaxation (6 atoms, 384 k-points, 5 steps): 15 s on 4 vCPUs (AMD EPYC).", "r²SCAN relaxation (6 atoms, 864 k-points, 5 steps): 10 s on 16 vCPUs (AMD EPYC).", "r²SCAN single point with band energies (6 atoms, 432 k-points, bands at 211 k-points): 11 s on 4 vCPUs (Intel Xeon).", "Together these used 8.1 vCPU-minutes."]}}